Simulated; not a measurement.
{"formula": "Cs2HgPu3O12", "space_group": "P-1", "property": "Bader charges", "method": {"name": "r²SCAN+U (U = 1 eV on Pu), with Bader's analysis of the density", "program": "our DFT code", "known_error": "In our tests on over 100 crystals, our DFT code's and VASP's mean charges of an element differed by 0.01 e in the median, and by about 0.3 e at most, in perchlorates, where our DFT code's match a calculation with all the electrons."}, "notes": ["Sites are numbered by element in the order of the structure's list, and are given only where an element's atoms differ by 0.05 e or more.", "A Bader charge is not an oxidation state: in a salt it's usually smaller, and in an alloy it also counts how the atoms share the space.", "Our own script averages the atoms' charges, and gives any maximum of the density on a bond between two like atoms of a non-metal or metalloid to those atoms.", "The values leave out spin–orbit coupling.", "The remaining notes are on the crystal's structure and ground state.", "With spin–orbit coupling a gap in r²SCAN+U is usually too narrow, so it needn't be nearer the real one than the gap without.", "r²SCAN+U can choose the wrong magnetic order, or give one to a crystal that really has none.", "With a U, an order of the f orbitals can distort a crystal far more than it really does."], "caution": "The crystal's structure or ground state is in some doubt; see the notes after the results.", "values": {"mean_charges_e": {"Cs": 0.92, "Hg": 1.11, "Pu": 2.77, "O": -0.94}, "charges_of_unlike_sites_e": {"Pu1": 2.74, "Pu2": 2.79, "Pu3": 2.79, "O1": -1.02, "O2": -0.97, "O3": -0.84, "O4": -1.0, "O5": -0.98, "O6": -0.83}, "mean_basin_volumes_Å3": {"Cs": 38.6, "Hg": 20.1, "Pu": 13.6, "O": 15.8}}, "structure": {"cell": {"a": 7.518, "b": 7.589, "c": 7.616, "alpha": 62.67, "beta": 62.89, "gamma": 63.41}, "sites": [["Cs", "2i", 0.3705, 0.392, 0.3673], ["Hg", "1a", 0, 0, 0], ["Pu", "1b", 0, 0, 0.5], ["Pu", "1c", 0, 0.5, 0], ["Pu", "1d", 0.5, 0, 0], ["O", "2i", 0.0433, 0.6701, 0.6977], ["O", "2i", 0.0811, 0.6935, 0.0518], ["O", "2i", 0.187, 0.0117, 0.5721], ["O", "2i", 0.2646, 0.8974, 0.229], ["O", "2i", 0.2938, 0.3388, 0.9301], ["O", "2i", 0.4362, 0.9708, 0.8172]], "relaxed_in": "r²SCAN+U (U = 1 eV on Pu)", "starting_structure": "a calculated one from the Alexandria database"}, "ground_state": {"method": "r²SCAN+U", "program": "our DFT code", "energy_above_hull_meV_per_atom": 40, "magnetic_order": "ferromagnetic", "kind_of_order_is_decided_in_this_method": false}, "notes_on_the_results": {"notes": ["The remaining notes are on the crystal's structure and ground state.", "The crystal's relaxation moved far from the starting structure.", "The crystal's relaxation began in space group R-3m with 18 atoms in the primitive cell, and didn't keep that symmetry.", "The ground state's moments on plutonium are the spins alone, without the orbital moments that spin–orbit coupling brings. The real moments on plutonium, and their order, may be quite different, or they may vanish.", "The magnetic order is undecided, since the lowest states are too close to rank with confidence.", "The gap depends on the order: in r²SCAN+U and on the same k-points, another state, with opposed spins and no net moment, has a gap that is 0.06 eV wider."]}, "run_times": {"this_property": ["Our DFT code, r²SCAN+U single point with Bader charges (18 atoms, 144 k-points, spin-polarised): 1.9 min on 16 vCPUs (Intel Xeon)."]}}